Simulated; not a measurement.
{"material": "amorphous Ge₃₂As₂₈Se₄₀", "family": "selector and phase-change alloys", "design": {"base": "Ge", "second": "As", "second_percent": 28, "third": "Se", "third_percent": 40, "fourth": null, "fourth_percent": 0}, "nominal_atomic_percent": {"As": 28.0, "Ge": 32.0, "Se": 40.0}, "method": "One cell of this glass, which learned potentials quenched from the melt and DFT then relaxed. One cell's values scatter about the glass's. The melts were cooled under a load, which was chosen to bring six trial glasses near their measured densities. So fast a quench leaves more disorder than a real glass has, and the composition may really crystallise or unmix. VASP then calculated the cells in r²SCAN+rVV10 at one k-point, without spin. A learned potential proposes how the ions follow a strain or a field, and directions in which it slides are pinned. That can leave one cell's modulus a fifth too high. The moduli are Voigt's averages, an upper bound. Neighbours are counted within 0.4 Å of the sum of their covalent radii but not across four-membered rings, and their means are over the atoms. The mean bond length averages each kind of bond's median. The formation energy is from the elements' crystals and molecules, with no correction. The electrons' responses are plain r²SCAN's. The spectrum is of independent electrons on a finer mesh, with the empty bands raised by HSE06's shift. Tauc's line is fitted where α is 100,000 to 400,000 per cm. The index is at 1550 nm, from that spectrum alone. The index leaves out the defects' absorption, below the Tauc gap or under 0.25 eV in r²SCAN. A nearly gapless cell's index can be a fifth from the others'.", "check_against_measurements": {"summary": "Against measurements on chalcogenide films and glasses, this method's mean error, and its root-mean-square error in a change, were: density 3% low and 4% (32 cases, and 1 with no value); Young's modulus 14% low and 20% (32 cases); index 7% high and 11% (18 cases); dielectric constant κ 4% high and 24% (8 cases, and 2 with no value); Tauc gap 22% low and 29% (27 cases). Over amorphous materials of all sorts, they were 1% high and 2% for 50 bond lengths, and 1% high and 13% for 53 coordination numbers. Between like materials the Tauc gap did no better than predicting no change. There were too few cases to judge dielectric constant κ. No formation energy or thermal conductivity was compared.", "properties": {"density": {"bar": "met", "least_change_taken_as_resolved": "10%"}, "Young's modulus": {"bar": "missed, with an error in a change of 20%, against a bar of 13% and 44% for predicting no change", "least_change_taken_as_resolved": "22%"}, "refractive index": {"bar": "missed, with an error in a change of 11%, against a bar of 3.5% and 22% for predicting no change", "least_change_taken_as_resolved": "13%"}, "mean bond length": {"bar": "missed, with an error in a change of 2.7% among films, against a bar of 2% and 22% for predicting no change", "least_change_taken_as_resolved": "4%"}, "mean coordination number": {"bar": "missed, with an error in a change of 13% (15% among films), against a bar of 10% and 69% for predicting no change", "least_change_taken_as_resolved": "17%"}}, "failed": {"Tauc gap, between like materials": "an error in a change of 29%, against a bar of 9% and 24% for predicting no change"}}, "atoms_in_the_cell": {"As": 28, "Ge": 32, "Se": 40}, "density_g_per_cm3": 4.779, "youngs_modulus_gpa": 28.43, "mean_coordination": 2.9, "mean_bond_length_angstrom": 2.441, "formation_energy_ev_per_atom": -0.08, "bulk_modulus_gpa": 22.007, "shear_modulus_gpa": 11.065, "failures": [], "structure_from_the_learned_potential": {"cubic_cell_side_angstrom": 13.901, "positions_angstrom": {"As": [[8.746, 1.92, 4.903], [8.637, 0.323, 2.987], [10.771, 6.808, 7.483], [10.932, 9.462, 12.38], [8.333, 4.159, 1.669], [8.724, 8.151, 7.354], [10.139, 5.686, 0.968], [6.67, 4.141, 13.74], [11.028, 2.105, 5.939], [7.788, 6.138, 8.509], [1.802, 3.798, 4.783], [13.578, 4.755, 5.679], [10.747, 12.968, 3.229], [11.796, 13.613, 1.052], [1.017, 2.8, 2.672], [8.727, 7.528, 0.061], [8.681, 9.817, 11.333], [11.889, 9.226, 10.095], [2.679, 5.83, 3.652], [10.243, 12.065, 8.83], [11.409, 11.902, 12.156], [12.464, 11.616, 9.915], [1.824, 6.097, 1.36], [6.872, 7.572, 1.698], [4.336, 2.505, 8.884], [5.278, 5.892, 0.863], [9.191, 12.271, 11.108], [9.345, 4.856, 7.105]], "Ge": [[6.594, 12.248, 1.115], [11.484, 7.638, 5.275], [7.697, 0.445, 6.586], [3.272, 2.107, 1.959], [2.689, 8.485, 1.257], [5.793, 5.588, 7.198], [5.758, 12.036, 7.088], [2.768, 10.568, 8.322], [4.958, 5.092, 3.163], [4.488, 6.035, 10.372], [13.564, 1.344, 9.535], [7.661, 5.996, 12.418], [9.942, 10.594, 2.522], [0.876, 1.963, 12.985], [9.388, 1.972, 1.225], [8.786, 9.577, 4.587], [13.323, 10.805, 3.454], [10.872, 4.636, 12.771], [0.446, 0.585, 3.569], [8.625, 5.139, 4.644], [2.021, 7.937, 5.09], [3.892, 0.669, 13.068], [13.692, 6.885, 4.468], [9.624, 9.682, 9.068], [1.079, 13.653, 6.777], [5.214, 9.38, 1.194], [5.981, 0.698, 9.698], [11.664, 2.267, 12.519], [12.209, 0.245, 4.856], [1.987, 8.534, 11.408], [0.19, 8.246, 9.672], [13.391, 4.669, 10.432]], "Se": [[11.71, 3.863, 4.414], [0.645, 2.0, 7.302], [11.137, 9.963, 5.618], [12.883, 5.941, 12.34], [0.725, 9.504, 7.705], [0.227, 6.102, 8.687], [9.348, 1.353, 12.829], [5.319, 0.264, 6.138], [9.344, 5.193, 10.978], [5.405, 10.831, 13.281], [1.849, 9.647, 3.22], [5.149, 2.739, 3.317], [0.18, 13.081, 1.623], [8.159, 1.269, 8.803], [11.724, 3.121, 9.701], [12.849, 12.611, 6.551], [13.473, 6.431, 2.086], [5.777, 10.78, 3.007], [5.367, 3.839, 10.62], [3.824, 13.749, 1.427], [12.03, 9.703, 1.743], [2.23, 13.414, 4.713], [1.972, 13.856, 11.948], [3.821, 6.535, 8.134], [8.946, 11.301, 0.533], [5.519, 3.25, 6.908], [1.294, 9.505, 13.456], [8.035, 11.94, 6.356], [6.093, 0.533, 12.151], [6.234, 6.341, 4.888], [1.237, 3.031, 10.706], [2.621, 6.269, 11.818], [5.837, 12.207, 9.451], [3.662, 9.92, 10.436], [6.159, 7.487, 11.258], [3.35, 3.0, 13.614], [4.333, 10.232, 6.517], [9.663, 7.278, 3.757], [11.799, 2.091, 1.535], [2.364, 12.906, 8.598]]}}, "structure_relaxed_by_dft": {"cubic_cell_side_angstrom": 13.81, "positions_angstrom": {"As": [[8.668, 1.963, 4.912], [8.537, 0.321, 3.04], [10.594, 6.876, 7.633], [11.014, 9.169, 11.992], [8.148, 4.192, 1.661], [8.48, 8.12, 7.316], [10.049, 5.615, 0.992], [6.571, 4.17, 13.534], [10.929, 2.129, 5.965], [7.627, 6.048, 8.42], [1.9, 3.743, 4.878], [13.538, 4.629, 5.802], [10.645, 12.863, 3.272], [11.675, 13.467, 1.077], [1.011, 2.777, 2.801], [8.742, 7.524, 0.049], [8.625, 9.729, 11.472], [11.725, 9.177, 9.618], [2.753, 5.752, 3.651], [10.0, 12.117, 8.913], [11.488, 11.626, 12.135], [12.281, 11.564, 9.755], [1.8, 6.049, 1.401], [6.845, 7.603, 1.647], [4.134, 2.739, 8.742], [5.232, 5.907, 0.819], [9.185, 12.194, 11.311], [9.276, 4.861, 7.036]], "Ge": [[6.546, 12.404, 1.143], [11.478, 7.614, 5.441], [7.698, 0.468, 6.637], [3.232, 2.03, 1.986], [2.708, 8.453, 1.271], [5.683, 5.551, 7.036], [6.067, 11.643, 6.902], [2.971, 10.383, 8.162], [5.021, 5.021, 3.099], [4.494, 6.017, 10.287], [13.523, 1.384, 9.515], [7.621, 6.036, 12.284], [9.809, 10.459, 2.434], [0.738, 2.082, 12.953], [9.229, 1.997, 1.264], [8.767, 9.432, 4.586], [13.13, 10.677, 3.478], [10.78, 4.615, 12.665], [0.42, 0.543, 3.627], [8.603, 5.139, 4.585], [2.125, 7.857, 5.131], [3.735, 0.611, 12.934], [13.674, 6.804, 4.626], [8.668, 9.997, 9.016], [1.191, 13.493, 6.804], [5.213, 9.446, 1.174], [5.48, 0.456, 9.319], [11.478, 2.197, 12.488], [12.124, 0.223, 4.924], [2.022, 8.541, 11.311], [0.193, 8.314, 9.625], [13.302, 4.704, 10.325]], "Se": [[11.738, 3.81, 4.399], [0.821, 1.944, 7.301], [11.118, 9.96, 5.543], [12.779, 5.948, 12.26], [0.872, 9.456, 7.581], [0.25, 6.144, 8.611], [9.072, 1.414, 12.768], [5.343, 0.046, 6.317], [9.278, 5.132, 10.861], [5.311, 11.004, 13.23], [1.827, 9.579, 3.273], [5.212, 2.64, 3.19], [0.173, 13.052, 1.607], [7.912, 1.23, 8.848], [11.67, 3.161, 9.552], [12.808, 12.549, 6.657], [13.393, 6.351, 2.232], [5.84, 10.818, 3.003], [5.378, 3.821, 10.477], [3.657, 13.572, 1.403], [11.938, 9.611, 1.693], [2.247, 13.261, 4.694], [1.696, 0.006, 11.909], [3.744, 6.507, 8.044], [8.89, 11.46, 0.53], [5.412, 3.237, 6.748], [1.317, 9.515, 13.371], [8.218, 11.939, 5.912], [5.817, 0.453, 11.974], [6.281, 6.371, 4.772], [1.249, 3.098, 10.68], [2.627, 6.283, 11.771], [6.547, 11.287, 9.202], [3.818, 9.76, 10.306], [6.144, 7.548, 11.135], [3.245, 2.967, 13.573], [4.41, 10.043, 6.248], [9.818, 7.196, 3.76], [11.675, 2.098, 1.437], [2.558, 12.707, 8.572]]}}, "run_times": ["melt and quench on a learned NEP in LAMMPS, and an anneal on PET-MAD-S 1.6, 6 runs (100 atoms): 1,172 to 1,209 s each on 4 vCPUs (AMD EPYC).", "r²SCAN+rVV10 relaxation in VASP, 6 runs (100 atoms): 481 to 2,086 s each on 16 vCPUs (AMD EPYC).", "r²SCAN response to a field in VASP, 4 runs (100 atoms): 2,099 to 3,176 s each on 16 vCPUs (AMD EPYC).", "r²SCAN+rVV10 force constants in VASP, 4 runs (100 atoms): 530 to 633 s each on 16 vCPUs (AMD EPYC, Intel Xeon).", "r²SCAN+rVV10 elastic constants in VASP, 6 runs (100 atoms): 686 to 1,064 s each on 16 vCPUs (AMD EPYC, Intel Xeon).", "HSE06 levels in VASP, 4 runs (100 atoms): 125 to 163 s each on 16 vCPUs (AMD EPYC).", "r²SCAN optical spectrum in VASP, 4 runs (100 atoms): 523 to 802 s each on 16 vCPUs (AMD EPYC, Intel Xeon)."]}